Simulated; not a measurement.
{"formula": "LuTaO4", "space_group": "P2/c", "property": "core-level binding energy in X-ray photoemission", "of": {"line": "O 1s"}, "method": {"name": "HSE06 without the valence electrons' spin–orbit coupling, with a core electron taken out of one atom in a supercell of 48 atoms, and the valence electrons relaxed (ΔSCF)", "program": "dft", "known_error": "In our tests without moments, this calculation in HSE06 missed 25 measured lines of B to Ti by 0.45 eV on average, mostly on the low side."}, "notes": ["The hole leaves the supercell charged. The DFT code adds 0.57 eV for its periodic images, with the electrons' permittivity of 4.3 to 4.6 that it gives in r²SCAN.", "Counted from the valence band's top, an energy tells as much of that top as of the atom's charge, and a spectrum that is counted from the Fermi level would lie higher.", "The sites of O are numbered as the structure lists them, and a value without a site is the mean over its atoms.", "The energies are the calculation's own, with no measured line to set their scale. In the supercell, the DFT code's search for a lower state of the electrons was off. Satellites, vibrations and surfaces are left out.", "The remaining notes are on the crystal's structure and ground state.", "In a wide-gap oxide of Ti, V, Nb, Ta, Mo or W, the gap in r²SCAN is typically 0 to 15% below the measured edge of absorption, by our tests.", "With spin–orbit coupling a gap in r²SCAN is usually too narrow, so it needn't be nearer the real one than the gap without."], "structure": {"cell": {"a": 5.054, "b": 5.428, "c": 5.232, "beta": 96.04}, "sites": [["Lu", "2e", 0, 0.2309, 0.25], ["Ta", "2f", 0.5, 0.6967, 0.25], ["O", "4g", 0.2476, 0.0833, 0.595], ["O", "4g", 0.267, 0.4326, -0.0008]], "relaxed_in": "r²SCAN", "starting_structure": "a calculated one from the Materials Project"}, "values": {"binding_energy_from_the_valence_band_top_eV": 526.48, "binding_energy_from_the_valence_band_top_by_site_eV": {"O1": 526.32, "O2": 526.65}, "counted_from": "the valence band's top"}, "ground_state": {"method": "r²SCAN", "program": "dft", "energy_above_hull_meV_per_atom": 0, "magnetic_order": "none"}, "notes_on_the_results": {"notes": ["The same calculation in plain r²SCAN gives a mean of 527.92 eV. Part of that difference is the core's own, and alike in all of the element's crystals."]}, "run_times": {"this_property": ["HSE06 single point (12 atoms, 32 k-points): 22 s on 16 vCPUs (AMD EPYC).", "r²SCAN DFPT permittivity and Born charges with their ground state (12 atoms, 72 k-points, 288-point k-mesh for the field's response in a reduced basis): 66 s on 16 vCPUs (AMD EPYC).", "pydefect, image-charge correction: 2 s on 4 vCPUs (AMD EPYC).", "HSE06 ΔSCF core-level binding energy from a ground state and a spin-polarised core-hole run, 2 runs (48 atoms, 2×2×2 k-mesh): 15 min each on 16 vCPUs (AMD EPYC).", "r²SCAN single point (12 atoms, 32 k-points): 9 s on 4 vCPUs (Intel Xeon).", "r²SCAN ΔSCF core-level binding energy from a ground state and a spin-polarised core-hole run, 2 runs (48 atoms, 2×2×2 k-mesh): 30 to 34 s each on 16 vCPUs (AMD EPYC).", "Together these used 8.5 vCPU-hours."]}}